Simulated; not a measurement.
{"material": "PdZn on AlN(0001)", "family": "contacts to nitride semiconductors", "design": {"semiconductor": "AlN", "face": "(0001)", "contact": "PdZn"}, "name": "PdZn on AlN(0001)", "semiconductor": "AlN", "semiconductor_face": "(0001)", "contact": "PdZn", "contact_structure": "relaxed from COD 1538775", "contact_space_group": "P4/mmm", "spin": "none, so any magnetic order is left out", "terminating_element": null, "segregated_element": null, "method": "Periodic cells of alternating semiconductor and contact, each with two interfaces and its own orientation of the contact, which takes the strain. The learned potential PET-MAD chose each cell's endings and arrangement. Our DFT code then relaxed all but the semiconductor's middle in r²SCAN (PAW, 480 eV). A barrier joins r²SCAN's Fermi level to the bulk's HSE06 band edges through the electrostatic potential in that middle, with spin–orbit coupling in the valence edge. It is the named face's, and the interface energy is the mean of that face's and the opposite one's. The interface energy is against the bulk semiconductor and the strained contact, whose strain energy is the learned potential's, at the chemical potentials given, which are in the middle of any range that is left free, and against the pure element for any added atoms. That with no reservoir has each cell at the potentials that favour it least, of those that the two crystals allow. A relaxation has settled once its forces are under 0.12 eV/Å and the next step promises under 0.03 eV, or once they are under 0.35 eV/Å and two steps have gained under 0.03 eV.", "check_against_measurements": {"summary": "This method failed its comparison with measurements on such contacts. Against published electron barriers of 13 contacts on GaN and AlN, it was 1.16 eV off (root mean square), though studies of n-type and p-type layers differ by more than that among themselves. Within one study, the difference between two contacts was 1.00 eV off, which is worse than the 0.42 eV of predicting none. AlGaN₂, BN, most compounds and interface energies are unchecked. That comparison came before the search was made to favour stoichiometric faces, and a rerun of most of its cases was still worse than predicting none. The calculated gaps of GaN and AlN are 3.15 and 5.61 eV, against a measured 3.43 (Liu et al., MRS Proceedings) and 6.02 (Physical Review B 82, 075208, 2010). So these values are this method's, and aren't known to be a real contact's.", "properties": {}}, "notes": ["on this polar face the barrier is rough, as the potential's slope in the semiconductor's middle is followed in a straight line to the face", "every interface is clean and at 0 K; the search lets the outer 3 to 4 Å of each crystal mix, which for a reactive metal can take up most or all of the contact, as that may be only 11 Å thick", "the search is short and can miss the lowest arrangement, and the barriers have no image lowering or band bending", "the k-mesh is shifted to leave out the zone's centre, so states at a band's very edge aren't sampled; a negative barrier means that the Fermi level lies in the band, and its size is rough", "VASP supplied the band edges' small steps from the k-mesh to the true extrema, and the spin–orbit shift", "in choosing the cells, any more or less N than a stoichiometric face has was priced at whichever end of the semiconductor's range of chemical potentials favours it least", "the search could add or remove outer atoms, so the element that meets the contact needn't be the one that usually ends this face"], "electron_barrier_eV": 2.8, "hole_barrier_eV": 2.81, "hse06_band_gap_eV": 5.61, "interface_energy_J_per_m2": 2.07, "interface_energy_with_no_reservoir_J_per_m2": 2.29, "values_are": "means over the cells", "cells_without_a_result": 0, "barrier_standard_error_eV": 0.14, "barrier_standard_error_is": "from the 0.27 eV by which such a contact's cells usually scatter", "chemical_potentials_against_the_elements_eV": {"Al": -1.63, "N": -1.63, "Pd": -0.6, "Zn": -0.6}, "cells": [{"contact_face": "(001)", "contact_strains_percent": [-5.7, -6.7], "area_angstrom2": 58.5, "formula": "Al63N63Pd32Zn31", "electron_barrier_eV": 3.04, "hole_barrier_eV": 2.57, "interface_energy_J_per_m2": 1.86, "rough_electron_barrier_at_the_opposite_face_eV": 3.44, "k_mesh": [6, 4, 1], "largest_force_eV_per_angstrom": 0.098, "relaxation_settled": true, "thickest_mixed_layer_angstrom": 0.0, "contact_atoms": 63, "contact_atoms_over_3.6_angstrom_from_the_semiconductors": 48, "structure_from_the_learned_potential": {"lattice_angstrom": [[0.0, 5.38, 0.0], [-10.871, -2.69, 0.0], [0.603, -0.899, 37.499]], "species": ["Pd", "Pd", "Pd", "Pd", "Pd", "Pd", "Pd", "Pd", "Zn", "Zn", "Zn", "Zn", "Zn", "Zn", "Zn", "N", "N", "N", "N", "N", "N", "N", "Al", "Al", "Al", "Al", "Al", "Al", "Al", "N", "N", "N", "N", "N", "N", "N", "Al", "Al", "Al", "Al", "Al", "Al", "Al", "N", "N", "N", "N", "N", "N", "N", "Al", "Al", "Al", "Al", "Al", "Al", "Al", "N", "N", "N", "N", "N", "N", "N", "Al", "Al", "Al", "Al", "Al", "Al", "Al", "N", "N", "N", "N", "N", "N", "N", "Al", "Al", "Al", "Al", "Al", "Al", "Al", "N", "N", "N", "N", "N", "N", "N", "Al", "Al", "Al", "Al", "Al", "Al", "Al", "N", "N", "N", "N", "N", "N", "N", "Al", "Al", "Al", "Al", "Al", "Al", "Al", "N", "N", "N", "N", "N", "N", "N", "Al", "Al", "Al", "Al", "Al", "Al", "Al", "N", "N", "N", "N", "N", "N", "N", "Al", "Al", "Al", "Al", "Al", "Al", "Al", "Pd", "Pd", "Pd", "Pd", "Pd", "Pd", "Pd", "Pd", "Zn", "Zn", "Zn", "Zn", "Zn", "Zn", "Zn", "Zn", "Pd", "Pd", "Pd", "Pd", "Pd", "Pd", "Pd", "Pd", "Zn", "Zn", "Zn", "Zn", "Zn", "Zn", "Zn", "Zn", "Pd", "Pd", "Pd", "Pd", "Pd", "Pd", "Pd", "Pd", "Zn", "Zn", "Zn", "Zn", "Zn", "Zn", "Zn", "Zn"], "cartesian_positions_angstrom": [[-3.12, 1.376, -14.091], [-3.12, 4.022, -14.092], [-5.839, 1.373, -14.077], [-0.401, 1.373, -14.075], [-5.838, -1.348, -14.072], [-0.402, 4.032, -14.069], [-8.556, -1.331, -14.029], [-8.555, 1.36, -14.03], [-4.543, 2.693, -12.248], [-1.691, 2.694, -12.248], [-7.422, 2.708, -12.205], [-9.674, 0.021, -12.201], [-10.474, 2.712, -12.149], [-6.587, 0.022, -12.14], [-3.102, 0.009, -12.078], [-1.56, 2.687, -10.268], [-4.654, 2.686, -10.268], [-7.745, 2.685, -10.252], [-9.34, -0.005, -10.252], [-10.842, 2.685, -10.236], [-6.24, -0.004, -10.23], [-3.106, -0.002, -10.184], [-1.531, 4.474, -9.668], [-4.679, -0.907, -9.666], [-9.294, 1.782, -9.658], [-0.014, 1.789, -9.66], [-7.79, -0.907, -9.657], [-6.2, 1.79, -9.658], [-3.106, 1.805, -9.651], [-1.546, 4.48, -7.773], [-9.309, 1.789, -7.766], [-7.773, -0.9, -7.766], [-0.006, 1.792, -7.767], [-4.665, -0.901, -7.772], [-6.206, 1.792, -7.766], [-3.106, 1.799, -7.763], [-3.106, -0.002, -7.183], [-10.866, 2.687, -7.174], [-6.216, -0.002, -7.173], [-9.322, -0.003, -7.168], [-7.761, 2.687, -7.167], [-1.553, 2.691, -7.165], [-4.659, 2.69, -7.164], [-9.319, -0.002, -5.272], [-6.214, -0.001, -5.275], [-7.764, 2.688, -5.272], [-3.106, -0.003, -5.281], [-4.659, 2.689, -5.269], [0.002, -0.001, -5.275], [-1.553, 2.689, -5.27], [-0.001, 1.791, -4.679], [-7.766, -0.898, -4.679], [-9.318, 1.792, -4.679], [-4.659, -0.896, -4.68], [-6.212, 1.791, -4.678], [-1.553, 4.483, -4.68], [-3.106, 1.79, -4.68], [0.0, 1.793, -2.781], [-7.765, -0.897, -2.781], [-9.318, 1.793, -2.781], [-4.659, -0.897, -2.781], [-6.212, 1.793, -2.781], [-1.553, 4.483, -2.781], [-3.106, 1.793, -2.781], [-9.318, 0.0, -2.193], [-6.212, 0.0, -2.193], [-7.765, 2.69, -2.193], [-3.106, 0.0, -2.193], [-4.659, 2.69, -2.193], [0.0, 0.0, -2.193], [-1.553, 2.69, -2.193], [-9.318, 0.0, -0.294], [-6.212, 0.0, -0.294], [-7.765, 2.69, -0.294], [-3.106, 0.0, -0.294], [-4.659, 2.69, -0.294], [0.0, 0.0, -0.294], [-1.553, 2.69, -0.294], [0.0, 1.793, 0.294], [-7.765, -0.897, 0.294], [-9.318, 1.793, 0.294], [-4.659, -0.897, 0.294], [-6.212, 1.793, 0.294], [-1.553, 4.483, 0.294], [-3.106, 1.793, 0.294], [0.0, 1.793, 2.193], [-7.765, -0.897, 2.193], [-9.318, 1.793, 2.193], [-4.659, -0.897, 2.193], [-6.212, 1.793, 2.193], [-1.553, 4.483, 2.193], [-3.106, 1.793, 2.193], [-9.318, 0.0, 2.781], [-6.212, 0.0, 2.781], [-7.765, 2.69, 2.781], [-3.106, 0.0, 2.781], [-4.659, 2.69, 2.781], [0.0, 0.0, 2.781], [-1.553, 2.69, 2.781], [-9.318, -0.0, 4.689], [-6.212, 0.0, 4.689], [-7.765, 2.691, 4.686], [-3.106, 0.0, 4.687], [-4.659, 2.69, 4.687], [0.0, 0.001, 4.686], [-1.553, 2.69, 4.689], [-0.0, 1.792, 5.269], [-7.765, -0.897, 5.269], [-9.318, 1.795, 5.264], [-4.658, -0.896, 5.266], [-6.213, 1.795, 5.264], [-1.552, 4.485, 5.264], [-3.107, 1.793, 5.266], [-9.317, 1.798, 7.173], [-1.549, 4.487, 7.174], [-6.215, 1.797, 7.174], [-4.656, -0.895, 7.179], [-3.109, 1.794, 7.178], [-7.763, -0.897, 7.183], [-0.001, 1.793, 7.183], [-9.317, 0.008, 7.742], [-1.556, 2.696, 7.742], [-6.208, 0.006, 7.743], [-4.664, 2.691, 7.747], [-3.1, 0.001, 7.748], [-10.868, 2.687, 7.755], [-7.767, 2.687, 7.755], [-9.318, 0.005, 9.662], [-1.559, 2.692, 9.664], [-6.207, 0.003, 9.665], [-4.667, 2.684, 9.674], [-3.099, -0.005, 9.675], [-10.867, 2.682, 9.687], [-7.77, 2.682, 9.686], [-7.762, -0.887, 10.25], [-0.006, 1.803, 10.25], [-4.652, -0.894, 10.278], [-3.115, 1.796, 10.278], [-1.545, 4.477, 10.328], [-6.223, 1.787, 10.329], [-9.319, 1.782, 10.353], [-10.673, -2.225, 12.489], [-7.953, 3.156, 12.491], [-2.525, 0.471, 12.496], [-7.961, 0.487, 12.507], [-5.233, 3.156, 12.499], [-10.675, 0.486, 12.508], [-5.245, 0.473, 12.51], [-2.517, 3.167, 12.513], [-9.315, -0.89, 14.268], [-6.597, -0.889, 14.277], [-1.161, 1.8, 14.278], [-3.877, -0.882, 14.296], [-3.881, 1.807, 14.295], [-6.599, 1.816, 14.307], [-1.159, 4.507, 14.308], [-9.315, 1.82, 14.31], [-7.955, 0.455, 16.118], [-10.67, 0.455, 16.119], [-2.516, 3.146, 16.126], [-5.234, 3.149, 16.132], [-7.953, 3.152, 16.136], [-10.672, -2.228, 16.137], [-2.52, 0.46, 16.134], [-5.239, 0.457, 16.125], [-6.596, -0.883, 17.958], [-9.313, -0.882, 17.96], [-1.159, 1.806, 17.963], [-3.879, 1.804, 17.962], [-6.596, 1.803, 17.957], [-9.311, 1.802, 17.955], [-1.157, 4.492, 17.958], [-3.878, -0.886, 17.96], [-7.953, 0.459, 19.796], [-10.666, 0.46, 19.796], [-2.518, 3.151, 19.794], [-5.24, 3.15, 19.794], [-7.954, 3.148, 19.794], [-10.666, -2.234, 19.795], [-2.517, 0.454, 19.793], [-5.24, 0.456, 19.796], [-6.604, -0.886, 21.635], [-9.303, -0.884, 21.622], [-1.154, 1.804, 21.594], [-3.88, 1.805, 21.593], [-6.603, 1.806, 21.621], [-9.303, 1.805, 21.635], [-1.153, 4.494, 21.629], [-3.882, -0.886, 21.628]]}, "structure_relaxed_in_r2scan": {"lattice_angstrom": [[0.0, 5.38, 0.0], [-10.871, -2.69, 0.0], [0.593, -0.918, 37.452]], "species": ["Pd", "Pd", "Pd", "Pd", "Pd", "Pd", "Pd", "Pd", "Zn", "Zn", "Zn", "Zn", "Zn", "Zn", "Zn", "N", "N", "N", "N", "N", "N", "N", "Al", "Al", "Al", "Al", "Al", "Al", "Al", "N", "N", "N", "N", "N", "N", "N", "Al", "Al", "Al", "Al", "Al", "Al", "Al", "N", "N", "N", "N", "N", "N", "N", "Al", "Al", "Al", "Al", "Al", "Al", "Al", "N", "N", "N", "N", "N", "N", "N", "Al", "Al", "Al", "Al", "Al", "Al", "Al", "N", "N", "N", "N", "N", "N", "N", "Al", "Al", "Al", "Al", "Al", "Al", "Al", "N", "N", "N", "N", "N", "N", "N", "Al", "Al", "Al", "Al", "Al", "Al", "Al", "N", "N", "N", "N", "N", "N", "N", "Al", "Al", "Al", "Al", "Al", "Al", "Al", "N", "N", "N", "N", "N", "N", "N", "Al", "Al", "Al", "Al", "Al", "Al", "Al", "N", "N", "N", "N", "N", "N", "N", "Al", "Al", "Al", "Al", "Al", "Al", "Al", "Pd", "Pd", "Pd", "Pd", "Pd", "Pd", "Pd", "Pd", "Zn", "Zn", "Zn", "Zn", "Zn", "Zn", "Zn", "Zn", "Pd", "Pd", "Pd", "Pd", "Pd", "Pd", "Pd", "Pd", "Zn", "Zn", "Zn", "Zn", "Zn", "Zn", "Zn", "Zn", "Pd", "Pd", "Pd", "Pd", "Pd", "Pd", "Pd", "Pd", "Zn", "Zn", "Zn", "Zn", "Zn", "Zn", "Zn", "Zn"], "cartesian_positions_angstrom": [[-3.115, 1.384, -14.085], [-3.109, 4.034, -14.081], [-5.833, 1.386, -14.044], [-0.395, 1.382, -14.04], [-5.828, -1.33, -14.032], [-0.393, 4.046, -14.029], [-8.548, -1.313, -13.965], [-8.547, 1.376, -13.965], [-4.521, 2.701, -12.242], [-1.699, 2.696, -12.24], [-7.376, 2.728, -12.183], [-9.711, 0.035, -12.18], [-10.386, 2.731, -12.147], [-6.692, 0.04, -12.145], [-3.095, 0.023, -12.076], [-1.561, 2.69, -10.253], [-4.651, 2.69, -10.255], [-7.74, 2.688, -10.23], [-9.343, -0.002, -10.228], [-10.834, 2.689, -10.228], [-6.248, 0.0, -10.227], [-3.105, 0.003, -10.171], [-1.527, 4.478, -9.677], [-4.683, -0.901, -9.678], [-9.291, 1.785, -9.654], [-0.016, 1.79, -9.66], [-7.791, -0.905, -9.654], [-6.196, 1.791, -9.66], [-3.106, 1.81, -9.653], [-1.544, 4.482, -7.765], [-9.308, 1.791, -7.75], [-7.774, -0.899, -7.75], [-0.007, 1.792, -7.753], [-4.667, -0.898, -7.765], [-6.205, 1.793, -7.754], [-3.106, 1.801, -7.751], [-3.106, -0.001, -7.189], [-10.867, 2.688, -7.174], [-6.216, -0.001, -7.175], [-9.323, -0.002, -7.169], [-7.759, 2.688, -7.168], [-1.553, 2.693, -7.168], [-4.659, 2.693, -7.169], [-9.32, -0.001, -5.266], [-6.212, -0.0, -5.269], [-7.763, 2.689, -5.266], [-3.106, -0.001, -5.277], [-4.659, 2.691, -5.266], [0.001, -0.0, -5.269], [-1.553, 2.691, -5.266], [-0.001, 1.792, -4.683], [-7.765, -0.896, -4.684], [-9.317, 1.793, -4.684], [-4.658, -0.896, -4.685], [-6.211, 1.793, -4.683], [-1.554, 4.484, -4.685], [-3.106, 1.792, -4.686], [0.0, 1.793, -2.781], [-7.765, -0.897, -2.781], [-9.318, 1.793, -2.781], [-4.659, -0.897, -2.781], [-6.212, 1.793, -2.781], [-1.553, 4.483, -2.781], [-3.106, 1.793, -2.781], [-9.318, 0.0, -2.193], [-6.212, 0.0, -2.193], [-7.765, 2.69, -2.193], [-3.106, 0.0, -2.193], [-4.659, 2.69, -2.193], [0.0, 0.0, -2.193], [-1.553, 2.69, -2.193], [-9.318, 0.0, -0.294], [-6.212, 0.0, -0.294], [-7.765, 2.69, -0.294], [-3.106, 0.0, -0.294], [-4.659, 2.69, -0.294], [0.0, 0.0, -0.294], [-1.553, 2.69, -0.294], [0.0, 1.793, 0.294], [-7.765, -0.897, 0.294], [-9.318, 1.793, 0.294], [-4.659, -0.897, 0.294], [-6.212, 1.793, 0.294], [-1.553, 4.483, 0.294], [-3.106, 1.793, 0.294], [0.0, 1.793, 2.193], [-7.765, -0.897, 2.193], [-9.318, 1.793, 2.193], [-4.659, -0.897, 2.193], [-6.212, 1.793, 2.193], [-1.553, 4.483, 2.193], [-3.106, 1.793, 2.193], [-9.318, 0.0, 2.781], [-6.212, 0.0, 2.781], [-7.765, 2.69, 2.781], [-3.106, 0.0, 2.781], [-4.659, 2.69, 2.781], [0.0, 0.0, 2.781], [-1.553, 2.69, 2.781], [-9.318, 0.002, 4.683], [-6.211, 0.002, 4.683], [-7.765, 2.692, 4.679], [-3.106, 0.003, 4.681], [-4.659, 2.693, 4.681], [-0.0, 0.003, 4.679], [-1.553, 2.692, 4.683], [-0.001, 1.794, 5.273], [-7.764, -0.895, 5.273], [-9.318, 1.798, 5.27], [-4.657, -0.894, 5.273], [-6.212, 1.797, 5.271], [-1.552, 4.487, 5.272], [-3.107, 1.796, 5.273], [-9.318, 1.802, 7.168], [-1.55, 4.491, 7.17], [-6.214, 1.801, 7.17], [-4.655, -0.892, 7.174], [-3.11, 1.798, 7.174], [-7.763, -0.894, 7.174], [-0.002, 1.796, 7.175], [-9.317, 0.011, 7.754], [-1.556, 2.699, 7.759], [-6.208, 0.009, 7.758], [-4.664, 2.694, 7.768], [-3.1, 0.005, 7.767], [-10.868, 2.691, 7.772], [-7.767, 2.691, 7.771], [-9.317, 0.009, 9.646], [-1.555, 2.696, 9.655], [-6.208, 0.006, 9.655], [-4.664, 2.69, 9.673], [-3.101, 0.0, 9.672], [-10.868, 2.686, 9.681], [-7.767, 2.686, 9.679], [-7.764, -0.877, 10.266], [0.0, 1.813, 10.266], [-4.654, -0.886, 10.296], [-3.11, 1.803, 10.299], [-1.545, 4.479, 10.337], [-6.221, 1.79, 10.339], [-9.316, 1.783, 10.357], [-10.674, -2.243, 12.475], [-7.948, 3.142, 12.477], [-2.529, 0.456, 12.501], [-7.96, 0.477, 12.512], [-5.227, 3.148, 12.499], [-10.671, 0.472, 12.514], [-5.248, 0.468, 12.516], [-2.512, 3.155, 12.518], [-9.315, -0.914, 14.268], [-6.598, -0.909, 14.282], [-1.157, 1.78, 14.283], [-3.878, -0.896, 14.308], [-3.878, 1.794, 14.308], [-6.597, 1.811, 14.318], [-1.16, 4.498, 14.32], [-9.314, 1.816, 14.32], [-7.956, 0.446, 16.11], [-10.67, 0.446, 16.113], [-2.516, 3.136, 16.126], [-5.235, 3.14, 16.139], [-7.954, 3.144, 16.142], [-10.673, -2.235, 16.143], [-2.521, 0.452, 16.138], [-5.24, 0.448, 16.125], [-6.598, -0.892, 17.959], [-9.312, -0.89, 17.96], [-1.159, 1.798, 17.966], [-3.88, 1.796, 17.965], [-6.6, 1.796, 17.957], [-9.312, 1.795, 17.954], [-1.157, 4.484, 17.957], [-3.877, -0.894, 17.959], [-7.954, 0.455, 19.794], [-10.663, 0.455, 19.788], [-2.517, 3.145, 19.789], [-5.243, 3.145, 19.788], [-7.955, 3.144, 19.794], [-10.666, -2.241, 19.792], [-2.52, 0.447, 19.792], [-5.246, 0.451, 19.791], [-6.612, -0.892, 21.627], [-9.3, -0.89, 21.613], [-1.146, 1.797, 21.571], [-3.891, 1.799, 21.57], [-6.611, 1.804, 21.612], [-9.298, 1.799, 21.629], [-1.146, 4.483, 21.611], [-3.891, -0.896, 21.61]]}}, {"contact_face": "(110)", "contact_strains_percent": [2.0, -4.0], "area_angstrom2": 66.8, "formula": "Al72N72Pd34Zn35", "electron_barrier_eV": 2.73, "hole_barrier_eV": 2.88, "interface_energy_J_per_m2": 2.17, "rough_electron_barrier_at_the_opposite_face_eV": 3.99, "k_mesh": [6, 2, 1], "largest_force_eV_per_angstrom": 0.093, "relaxation_settled": true, "thickest_mixed_layer_angstrom": 0.0, "contact_atoms": 69, "contact_atoms_over_3.6_angstrom_from_the_semiconductors": 50, "structure_from_the_learned_potential": {"lattice_angstrom": [[0.0, 5.38, 0.0], [-12.424, 0.0, 0.0], [-3.992, 0.899, 37.388]], "species": ["Pd", "Zn", "Zn", "Pd", "Zn", "Pd", "Zn", "Pd", "Pd", "Zn", "Pd", "Pd", "Pd", "Pd", "Zn", "Zn", "Zn", "Zn", "Zn", "N", "N", "N", "N", "N", "N", "N", "N", "Al", "Al", "Al", "Al", "Al", "Al", "Al", "Al", "N", "N", "N", "N", "N", "N", "N", "N", "Al", "Al", "Al", "Al", "Al", "Al", "Al", "Al", "N", "N", "N", "N", "N", "N", "N", "N", "Al", "Al", "Al", "Al", "Al", "Al", "Al", "Al", "N", "N", "N", "N", "N", "N", "N", "N", "Al", "Al", "Al", "Al", "Al", "Al", "Al", "Al", "N", "N", "N", "N", "N", "N", "N", "N", "Al", "Al", "Al", "Al", "Al", "Al", "Al", "Al", "N", "N", "N", "N", "N", "N", "N", "N", "Al", "Al", "Al", "Al", "Al", "Al", "Al", "Al", "N", "N", "N", "N", "N", "N", "N", "N", "Al", "Al", "Al", "Al", "Al", "Al", "Al", "Al", "N", "N", "N", "N", "N", "N", "N", "N", "Al", "Al", "Al", "Al", "Al", "Al", "Al", "Al", "N", "N", "N", "N", "N", "N", "N", "N", "Al", "Al", "Al", "Al", "Al", "Al", "Al", "Al", "Pd", "Pd", "Pd", "Zn", "Pd", "Pd", "Zn", "Zn", "Zn", "Zn", "Zn", "Zn", "Pd", "Pd", "Zn", "Zn", "Pd", "Pd", "Zn", "Pd", "Zn", "Zn", "Zn", "Zn", "Zn", "Pd", "Pd", "Pd", "Pd", "Pd", "Zn", "Zn", "Zn", "Zn", "Zn", "Pd", "Pd", "Pd", "Pd", "Pd", "Zn", "Zn", "Zn", "Zn", "Zn", "Pd", "Pd", "Pd", "Pd", "Pd"], "cartesian_positions_angstrom": [[-2.471, 4.008, -14.458], [-7.501, 2.202, -14.366], [-2.462, 1.337, -14.315], [-7.511, 4.9, -14.28], [-10.006, 0.212, -14.192], [-9.942, 2.979, -14.279], [-12.388, 3.746, -14.235], [-12.358, 1.075, -14.284], [-5.005, 1.575, -14.245], [-4.992, 4.289, -14.157], [-8.726, 1.269, -12.342], [-1.387, 2.672, -12.324], [-3.362, 0.03, -12.302], [-6.496, 3.079, -12.288], [-11.189, 2.269, -12.167], [-6.127, 0.355, -12.148], [-3.957, 2.737, -12.113], [-0.667, 5.369, -12.106], [-8.948, 4.05, -12.034], [-9.302, 5.309, -10.336], [-7.77, 2.73, -10.27], [-10.895, 2.646, -10.258], [-0.036, 5.354, -10.242], [-4.633, 2.718, -10.213], [-6.2, 0.04, -10.2], [-1.556, 2.673, -10.162], [-3.108, 0.005, -10.158], [-9.318, 1.761, -9.729], [-10.899, 4.461, -9.731], [-6.199, 1.833, -9.666], [-7.732, 4.508, -9.641], [-4.654, 4.504, -9.645], [-0.028, 1.761, -9.645], [-3.1, 1.782, -9.624], [-1.578, 4.456, -9.632], [-9.311, 1.779, -7.813], [-10.867, 4.475, -7.81], [-6.214, 1.808, -7.761], [-7.766, 4.488, -7.757], [-12.419, 1.78, -7.749], [-4.666, 4.49, -7.738], [-3.11, 1.794, -7.724], [-1.553, 4.476, -7.731], [-10.863, 2.683, -7.201], [-9.326, 5.375, -7.189], [-7.77, 2.688, -7.184], [-12.417, 5.367, -7.176], [-6.212, 0.013, -7.17], [-4.662, 2.699, -7.162], [-3.108, -0.002, -7.158], [-1.55, 2.682, -7.16], [-9.322, -0.0, -5.284], [-10.863, 2.689, -5.289], [-6.217, 5.384, -5.269], [-7.773, 2.689, -5.279], [-3.106, 5.377, -5.258], [-4.663, 2.69, -5.262], [0.008, -0.007, -5.272], [-1.548, 2.685, -5.26], [-10.868, 4.478, -4.684], [0.006, 1.789, -4.688], [-7.768, 4.483, -4.688], [-9.319, 1.791, -4.686], [-4.662, 4.484, -4.681], [-6.217, 1.796, -4.682], [-1.551, 4.481, -4.682], [-3.106, 1.793, -4.681], [-10.871, 4.483, -2.781], [0.0, 1.793, -2.781], [-7.765, 4.483, -2.781], [-9.318, 1.793, -2.781], [-4.659, 4.483, -2.781], [-6.212, 1.793, -2.781], [-1.553, 4.483, -2.781], [-3.106, 1.793, -2.781], [-9.318, 0.0, -2.193], [-10.871, 2.69, -2.193], [-6.212, 5.38, -2.193], [-7.765, 2.69, -2.193], [-3.106, 5.38, -2.193], [-4.659, 2.69, -2.193], [0.0, 0.0, -2.193], [-1.553, 2.69, -2.193], [-9.318, 0.0, -0.294], [-10.871, 2.69, -0.294], [-6.212, 5.38, -0.294], [-7.765, 2.69, -0.294], [-3.106, 5.38, -0.294], [-4.659, 2.69, -0.294], [0.0, 0.0, -0.294], [-1.553, 2.69, -0.294], [-10.871, 4.483, 0.294], [0.0, 1.793, 0.294], [-7.765, 4.483, 0.294], [-9.318, 1.793, 0.294], [-4.659, 4.483, 0.294], [-6.212, 1.793, 0.294], [-1.553, 4.483, 0.294], [-3.106, 1.793, 0.294], [-10.871, 4.483, 2.193], [0.0, 1.793, 2.193], [-7.765, 4.483, 2.193], [-9.318, 1.793, 2.193], [-4.659, 4.483, 2.193], [-6.212, 1.793, 2.193], [-1.553, 4.483, 2.193], [-3.106, 1.793, 2.193], [-9.318, 0.0, 2.781], [-10.871, 2.69, 2.781], [-6.212, 5.38, 2.781], [-7.765, 2.69, 2.781], [-3.106, 5.38, 2.781], [-4.659, 2.69, 2.781], [0.0, 0.0, 2.781], [-1.553, 2.69, 2.781], [-9.32, 0.001, 4.692], [-10.873, 2.688, 4.691], [-6.21, 5.382, 4.685], [-7.763, 2.694, 4.684], [-3.106, 5.376, 4.692], [-4.658, 2.688, 4.687], [-0.001, 0.0, 4.689], [-1.552, 2.687, 4.693], [-10.875, 4.482, 5.262], [-0.0, 1.79, 5.27], [-7.761, 4.487, 5.259], [-9.314, 1.799, 5.258], [-4.663, 4.48, 5.261], [-6.213, 1.795, 5.262], [-1.551, 4.481, 5.263], [-3.107, 1.791, 5.262], [-7.757, 4.497, 7.17], [-4.666, 4.475, 7.174], [-9.307, 1.808, 7.169], [-3.108, 1.786, 7.179], [-6.215, 1.799, 7.176], [-10.877, 4.481, 7.179], [-1.551, 4.477, 7.181], [0.0, 1.785, 7.195], [-9.318, 0.01, 7.712], [-3.114, 5.366, 7.725], [-4.663, 2.682, 7.745], [-7.757, 2.712, 7.746], [-1.559, 2.686, 7.744], [-10.861, 2.685, 7.742], [-6.206, 0.013, 7.75], [-0.003, 5.37, 7.758], [-9.332, 0.019, 9.616], [-3.131, 5.334, 9.646], [-4.653, 2.656, 9.677], [-7.756, 2.76, 9.682], [-10.844, 2.668, 9.674], [-6.192, 0.03, 9.685], [-1.572, 2.681, 9.68], [-0.007, 5.361, 9.715], [-10.847, 4.465, 10.252], [-3.111, 1.733, 10.258], [-7.776, 4.578, 10.265], [-9.258, 1.789, 10.254], [-12.42, 1.8, 10.261], [-1.585, 4.475, 10.29], [-4.674, 4.441, 10.283], [-6.241, 1.829, 10.341], [-7.866, 0.824, 12.534], [-2.686, 0.388, 12.538], [-5.287, 3.162, 12.605], [-0.201, 5.124, 12.67], [-10.22, 4.231, 12.698], [-0.269, 2.435, 12.69], [-5.289, 0.474, 12.762], [-2.752, 3.058, 12.754], [-10.302, 1.542, 12.765], [-7.776, 3.522, 12.771], [-6.537, 2.024, 14.734], [-4.003, 4.472, 14.726], [-3.999, 1.776, 14.772], [-6.544, 4.725, 14.812], [-1.502, 1.308, 14.722], [-9.002, 5.301, 14.791], [-1.48, 4.031, 14.798], [-9.011, 2.589, 14.865], [-11.456, 3.299, 14.798], [-11.466, 0.594, 14.874], [-5.253, 0.601, 16.833], [-2.75, 2.886, 16.813], [-10.238, 1.574, 16.93], [-7.755, 3.693, 16.914], [-0.277, 4.938, 16.903], [-5.255, 3.282, 16.849], [-2.742, 0.202, 16.82], [-10.238, 4.257, 16.907], [-7.758, 1.001, 16.887], [-0.277, 2.256, 16.864], [-3.981, 4.49, 18.89], [-1.514, 1.176, 18.907], [-8.99, -0.086, 18.969], [-6.491, 2.183, 18.955], [-11.479, 3.207, 18.982], [-3.972, 1.785, 18.91], [-1.521, 3.875, 18.924], [-9.007, 2.601, 18.98], [-6.485, 4.884, 18.942], [-11.469, 0.51, 18.977], [-2.729, 2.879, 20.998], [-0.281, 4.817, 21.021], [-7.729, 3.681, 21.038], [-5.22, 0.747, 21.011], [-10.258, 1.523, 21.067], [-2.733, 0.188, 21.023], [-0.322, 2.108, 21.005], [-7.782, 1.006, 21.01], [-5.184, 3.416, 20.95], [-10.208, 4.219, 21.05]]}, "structure_relaxed_in_r2scan": {"lattice_angstrom": [[0.0, 5.38, 0.0], [-12.424, 0.0, 0.0], [-3.976, 0.86, 37.405]], "species": ["Pd", "Zn", "Zn", "Pd", "Zn", "Pd", "Zn", "Pd", "Pd", "Zn", "Pd", "Pd", "Pd", "Pd", "Zn", "Zn", "Zn", "Zn", "Zn", "N", "N", "N", "N", "N", "N", "N", "N", "Al", "Al", "Al", "Al", "Al", "Al", "Al", "Al", "N", "N", "N", "N", "N", "N", "N", "N", "Al", "Al", "Al", "Al", "Al", "Al", "Al", "Al", "N", "N", "N", "N", "N", "N", "N", "N", "Al", "Al", "Al", "Al", "Al", "Al", "Al", "Al", "N", "N", "N", "N", "N", "N", "N", "N", "Al", "Al", "Al", "Al", "Al", "Al", "Al", "Al", "N", "N", "N", "N", "N", "N", "N", "N", "Al", "Al", "Al", "Al", "Al", "Al", "Al", "Al", "N", "N", "N", "N", "N", "N", "N", "N", "Al", "Al", "Al", "Al", "Al", "Al", "Al", "Al", "N", "N", "N", "N", "N", "N", "N", "N", "Al", "Al", "Al", "Al", "Al", "Al", "Al", "Al", "N", "N", "N", "N", "N", "N", "N", "N", "Al", "Al", "Al", "Al", "Al", "Al", "Al", "Al", "N", "N", "N", "N", "N", "N", "N", "N", "Al", "Al", "Al", "Al", "Al", "Al", "Al", "Al", "Pd", "Pd", "Pd", "Zn", "Pd", "Pd", "Zn", "Zn", "Zn", "Zn", "Zn", "Zn", "Pd", "Pd", "Zn", "Zn", "Pd", "Pd", "Zn", "Pd", "Zn", "Zn", "Zn", "Zn", "Zn", "Pd", "Pd", "Pd", "Pd", "Pd", "Zn", "Zn", "Zn", "Zn", "Zn", "Pd", "Pd", "Pd", "Pd", "Pd", "Zn", "Zn", "Zn", "Zn", "Zn", "Pd", "Pd", "Pd", "Pd", "Pd"], "cartesian_positions_angstrom": [[-2.516, 4.02, -14.398], [-7.51, 2.302, -14.389], [-2.49, 1.358, -14.32], [-7.512, 4.994, -14.307], [-10.016, 0.277, -14.249], [-9.981, 3.038, -14.314], [-12.416, 3.778, -14.212], [-12.377, 1.092, -14.28], [-5.034, 1.641, -14.22], [-5.036, 4.336, -14.127], [-8.739, 1.38, -12.397], [-1.403, 2.626, -12.314], [-3.406, 0.114, -12.292], [-6.598, 3.138, -12.251], [-11.192, 2.289, -12.17], [-6.173, 0.405, -12.133], [-4.013, 2.796, -12.092], [-0.708, 5.373, -12.103], [-9.007, 4.203, -12.128], [-9.3, 5.309, -10.344], [-7.74, 2.701, -10.22], [-10.891, 2.642, -10.249], [-0.037, 5.352, -10.237], [-4.623, 2.715, -10.178], [-6.196, 0.031, -10.185], [-1.551, 2.674, -10.157], [-3.104, 0.004, -10.154], [-9.306, 1.759, -9.732], [-10.897, 4.457, -9.736], [-6.184, 1.82, -9.643], [-7.736, 4.49, -9.654], [-4.649, 4.502, -9.638], [-0.022, 1.761, -9.648], [-3.09, 1.781, -9.62], [-1.575, 4.455, -9.63], [-9.312, 1.774, -7.805], [-10.866, 4.473, -7.804], [-6.205, 1.801, -7.737], [-7.765, 4.484, -7.754], [-12.418, 1.776, -7.742], [-4.662, 4.487, -7.724], [-3.103, 1.79, -7.712], [-1.552, 4.473, -7.722], [-10.861, 2.68, -7.204], [-9.324, 5.372, -7.191], [-7.769, 2.684, -7.189], [-12.415, 5.363, -7.178], [-6.212, 0.005, -7.166], [-4.654, 2.695, -7.157], [-3.105, -0.004, -7.155], [-1.545, 2.679, -7.158], [-9.321, -0.001, -5.28], [-10.863, 2.688, -5.285], [-6.216, 5.38, -5.26], [-7.771, 2.688, -5.276], [-3.104, 5.376, -5.251], [-4.66, 2.689, -5.252], [0.008, -0.007, -5.268], [-1.546, 2.684, -5.254], [-10.868, 4.477, -4.689], [0.008, 1.788, -4.692], [-7.768, 4.481, -4.691], [-9.318, 1.79, -4.69], [-4.66, 4.483, -4.683], [-6.215, 1.794, -4.687], [-1.549, 4.479, -4.686], [-3.104, 1.791, -4.683], [-10.871, 4.483, -2.781], [0.0, 1.793, -2.781], [-7.765, 4.483, -2.781], [-9.318, 1.793, -2.781], [-4.659, 4.483, -2.781], [-6.212, 1.793, -2.781], [-1.553, 4.483, -2.781], [-3.106, 1.793, -2.781], [-9.318, 0.0, -2.193], [-10.871, 2.69, -2.193], [-6.212, 5.38, -2.193], [-7.765, 2.69, -2.193], [-3.106, 5.38, -2.193], [-4.659, 2.69, -2.193], [0.0, 0.0, -2.193], [-1.553, 2.69, -2.193], [-9.318, 0.0, -0.294], [-10.871, 2.69, -0.294], [-6.212, 5.38, -0.294], [-7.765, 2.69, -0.294], [-3.106, 5.38, -0.294], [-4.659, 2.69, -0.294], [0.0, 0.0, -0.294], [-1.553, 2.69, -0.294], [-10.871, 4.483, 0.294], [0.0, 1.793, 0.294], [-7.765, 4.483, 0.294], [-9.318, 1.793, 0.294], [-4.659, 4.483, 0.294], [-6.212, 1.793, 0.294], [-1.553, 4.483, 0.294], [-3.106, 1.793, 0.294], [-10.871, 4.483, 2.193], [0.0, 1.793, 2.193], [-7.765, 4.483, 2.193], [-9.318, 1.793, 2.193], [-4.659, 4.483, 2.193], [-6.212, 1.793, 2.193], [-1.553, 4.483, 2.193], [-3.106, 1.793, 2.193], [-9.318, 0.0, 2.781], [-10.871, 2.69, 2.781], [-6.212, 5.38, 2.781], [-7.765, 2.69, 2.781], [-3.106, 5.38, 2.781], [-4.659, 2.69, 2.781], [0.0, 0.0, 2.781], [-1.553, 2.69, 2.781], [-9.319, 0.003, 4.688], [-10.873, 2.691, 4.686], [-6.21, 5.385, 4.679], [-7.762, 2.696, 4.681], [-3.104, 5.379, 4.688], [-4.658, 2.69, 4.682], [-0.0, 0.003, 4.684], [-1.55, 2.691, 4.687], [-10.875, 4.484, 5.269], [0.0, 1.792, 5.278], [-7.759, 4.489, 5.266], [-9.314, 1.801, 5.265], [-4.663, 4.483, 5.265], [-6.212, 1.797, 5.269], [-1.549, 4.484, 5.271], [-3.105, 1.796, 5.267], [-7.755, 4.501, 7.166], [-4.667, 4.48, 7.165], [-9.308, 1.81, 7.165], [-3.104, 1.794, 7.169], [-6.213, 1.802, 7.171], [-10.879, 4.482, 7.172], [-1.547, 4.484, 7.177], [0.001, 1.791, 7.191], [-9.321, 0.009, 7.722], [-3.114, 5.373, 7.73], [-4.66, 2.688, 7.76], [-7.755, 2.714, 7.758], [-1.556, 2.692, 7.766], [-10.862, 2.688, 7.764], [-6.203, 0.017, 7.77], [0.001, 5.378, 7.784], [-9.337, 0.017, 9.603], [-3.133, 5.35, 9.621], [-4.648, 2.664, 9.665], [-7.754, 2.76, 9.67], [-10.845, 2.671, 9.673], [-6.192, 0.032, 9.684], [-1.569, 2.695, 9.681], [-0.001, 5.374, 9.714], [-10.846, 4.465, 10.288], [-3.108, 1.74, 10.258], [-7.782, 4.58, 10.263], [-9.258, 1.784, 10.241], [-12.423, 1.814, 10.307], [-1.591, 4.496, 10.282], [-4.667, 4.448, 10.299], [-6.234, 1.836, 10.357], [-7.85, 0.9, 12.55], [-2.707, 0.274, 12.579], [-5.287, 3.105, 12.639], [-0.211, 5.104, 12.695], [-10.212, 4.305, 12.741], [-0.249, 2.407, 12.745], [-5.294, 0.429, 12.766], [-2.747, 2.947, 12.778], [-10.276, 1.614, 12.781], [-7.76, 3.596, 12.776], [-6.532, 2.032, 14.723], [-4.014, 4.386, 14.72], [-4.013, 1.686, 14.816], [-6.537, 4.744, 14.837], [-1.517, 1.26, 14.738], [-8.981, 5.371, 14.809], [-1.494, 3.983, 14.827], [-8.994, 2.66, 14.876], [-11.45, 3.326, 14.821], [-11.457, 0.618, 14.884], [-5.258, 0.561, 16.862], [-2.765, 2.822, 16.845], [-10.223, 1.632, 16.938], [-7.747, 3.739, 16.932], [-0.277, 4.935, 16.913], [-5.269, 3.244, 16.861], [-2.761, 0.13, 16.847], [-10.22, 4.322, 16.912], [-7.739, 1.057, 16.896], [-0.282, 2.248, 16.867], [-4.0, 4.428, 18.912], [-1.527, 1.161, 18.911], [-8.982, -0.021, 18.979], [-6.495, 2.181, 18.991], [-11.472, 3.246, 18.966], [-4.003, 1.728, 18.94], [-1.526, 3.852, 18.941], [-8.987, 2.669, 18.995], [-6.492, 4.879, 18.969], [-11.466, 0.561, 18.976], [-2.748, 2.842, 21.003], [-0.285, 4.852, 21.022], [-7.744, 3.712, 21.083], [-5.233, 0.704, 21.063], [-10.241, 1.575, 21.073], [-2.753, 0.155, 21.012], [-0.312, 2.149, 20.998], [-7.775, 1.03, 21.042], [-5.207, 3.387, 20.992], [-10.216, 4.271, 21.036]]}}, {"contact_face": "(110)", "contact_strains_percent": [6.2, 0.8], "area_angstrom2": 58.5, "formula": "Al63N63Pd29Zn27", "electron_barrier_eV": 2.82, "hole_barrier_eV": 2.79, "interface_energy_J_per_m2": 2.24, "rough_electron_barrier_at_the_opposite_face_eV": 3.98, "k_mesh": [4, 4, 1], "largest_force_eV_per_angstrom": 0.085, "relaxation_settled": true, "thickest_mixed_layer_angstrom": 0.0, "contact_atoms": 56, "contact_atoms_over_3.6_angstrom_from_the_semiconductors": 40, "structure_from_the_learned_potential": {"lattice_angstrom": [[-1.553, 8.069, 0.0], [-6.212, -5.38, 0.0], [1.627, 2.089, 36.545]], "species": ["Pd", "Pd", "Pd", "Zn", "Pd", "Zn", "Zn", "Zn", "Pd", "Pd", "Pd", "Pd", "Zn", "Zn", "Zn", "Zn", "N", "N", "N", "N", "N", "N", "N", "Al", "Al", "Al", "Al", "Al", "Al", "Al", "N", "N", "N", "N", "N", "N", "N", "Al", "Al", "Al", "Al", "Al", "Al", "Al", "N", "N", "N", "N", "N", "N", "N", "Al", "Al", "Al", "Al", "Al", "Al", "Al", "N", "N", "N", "N", "N", "N", "N", "Al", "Al", "Al", "Al", "Al", "Al", "Al", "N", "N", "N", "N", "N", "N", "N", "Al", "Al", "Al", "Al", "Al", "Al", "Al", "N", "N", "N", "N", "N", "N", "N", "Al", "Al", "Al", "Al", "Al", "Al", "Al", "N", "N", "N", "N", "N", "N", "N", "Al", "Al", "Al", "Al", "Al", "Al", "Al", "N", "N", "N", "N", "N", "N", "N", "Al", "Al", "Al", "Al", "Al", "Al", "Al", "N", "N", "N", "N", "N", "N", "N", "Al", "Al", "Al", "Al", "Al", "Al", "Al", "Pd", "Pd", "Pd", "Pd", "Pd", "Zn", "Zn", "Zn", "Zn", "Zn", "Pd", "Zn", "Pd", "Zn", "Pd", "Pd", "Pd", "Pd", "Pd", "Pd", "Zn", "Zn", "Zn", "Zn", "Pd", "Pd", "Pd", "Pd", "Zn", "Zn", "Zn", "Zn", "Pd", "Pd", "Pd", "Pd", "Zn", "Zn", "Zn", "Zn"], "cartesian_positions_angstrom": [[-5.409, -1.455, -14.254], [-1.896, -0.778, -14.208], [-2.702, 3.239, -14.206], [-1.358, 5.599, -14.2], [-6.192, 2.578, -14.193], [-4.783, 4.934, -14.198], [-0.526, 1.573, -14.149], [-4.095, 0.882, -14.147], [-4.886, -3.341, -12.308], [-2.339, 1.225, -12.319], [-3.056, 5.275, -12.299], [-5.943, 0.41, -12.292], [-4.524, 2.844, -12.17], [-1.623, 7.71, -12.158], [-0.981, 3.46, -12.126], [-3.54, -1.082, -12.076], [-3.117, -0.038, -10.292], [-1.534, 2.707, -10.284], [-1.565, 8.058, -10.218], [-4.655, -2.678, -10.213], [-4.658, 2.694, -10.214], [-6.222, 0.001, -10.174], [-3.115, 5.38, -10.155], [-3.103, 1.787, -9.709], [-6.21, -3.593, -9.685], [-6.212, 1.796, -9.66], [-4.663, 4.485, -9.656], [-1.56, -0.904, -9.654], [-1.568, 4.499, -9.638], [-4.688, -0.892, -9.637], [-3.097, 1.784, -7.792], [-6.214, -3.586, -7.771], [-6.21, 1.796, -7.751], [-1.557, -0.892, -7.752], [-4.663, 4.48, -7.748], [-4.655, -0.897, -7.746], [-1.552, 4.476, -7.742], [-4.652, 2.686, -7.183], [-6.212, -5.378, -7.177], [-1.552, 2.682, -7.177], [-3.11, 5.38, -7.172], [-4.662, -2.696, -7.172], [-6.213, 0.004, -7.169], [-3.104, 0.002, -7.169], [-4.662, -2.692, -5.268], [-6.212, -0.001, -5.267], [-3.106, 0.002, -5.268], [-4.654, 2.686, -5.276], [0.0, 0.0, -5.271], [-1.555, 2.685, -5.273], [-3.107, 5.379, -5.268], [-6.214, -3.588, -4.682], [-1.554, 4.481, -4.685], [-4.659, -0.898, -4.683], [-6.21, 1.794, -4.686], [-1.552, -0.897, -4.684], [-3.106, 1.792, -4.68], [-4.659, 4.48, -4.686], [-6.212, -3.586, -2.781], [-1.553, 4.483, -2.781], [-4.659, -0.897, -2.781], [-6.212, 1.793, -2.781], [-1.553, -0.897, -2.781], [-3.106, 1.793, -2.781], [-4.659, 4.483, -2.781], [-4.659, -2.69, -2.193], [-6.212, 0.0, -2.193], [-3.106, 0.0, -2.193], [-4.659, 2.69, -2.193], [0.0, 0.0, -2.193], [-1.553, 2.69, -2.193], [-3.106, 5.38, -2.193], [-4.659, -2.69, -0.294], [-6.212, 0.0, -0.294], [-3.106, 0.0, -0.294], [-4.659, 2.69, -0.294], [0.0, 0.0, -0.294], [-1.553, 2.69, -0.294], [-3.106, 5.38, -0.294], [-6.212, -3.586, 0.294], [-1.553, 4.483, 0.294], [-4.659, -0.897, 0.294], [-6.212, 1.793, 0.294], [-1.553, -0.897, 0.294], [-3.106, 1.793, 0.294], [-4.659, 4.483, 0.294], [-6.212, -3.586, 2.193], [-1.553, 4.483, 2.193], [-4.659, -0.897, 2.193], [-6.212, 1.793, 2.193], [-1.553, -0.897, 2.193], [-3.106, 1.793, 2.193], [-4.659, 4.483, 2.193], [-4.659, -2.69, 2.781], [-6.212, 0.0, 2.781], [-3.106, 0.0, 2.781], [-4.659, 2.69, 2.781], [0.0, 0.0, 2.781], [-1.553, 2.69, 2.781], [-3.106, 5.38, 2.781], [-4.656, -2.693, 4.689], [-6.211, 0.001, 4.692], [-3.107, -0.003, 4.69], [-4.662, 2.693, 4.69], [-0.002, -0.004, 4.687], [-1.554, 2.693, 4.692], [-3.106, 5.378, 4.688], [-6.212, -3.59, 5.256], [-1.554, 4.489, 5.268], [-4.66, -0.901, 5.265], [-6.213, 1.795, 5.267], [-1.553, -0.901, 5.265], [-3.111, 1.792, 5.257], [-4.655, 4.485, 5.271], [-6.216, -3.591, 7.162], [-3.116, 1.791, 7.165], [-4.661, -0.908, 7.178], [-1.552, -0.903, 7.178], [-6.211, 1.8, 7.184], [-1.553, 4.496, 7.188], [-4.649, 4.488, 7.193], [-1.559, 2.69, 7.709], [-3.105, -0.005, 7.731], [-4.667, -2.706, 7.744], [-6.2, 0.006, 7.742], [-0.008, 0.002, 7.747], [-4.657, 2.694, 7.747], [-3.102, 5.389, 7.778], [-1.584, 2.7, 9.613], [-3.12, -0.01, 9.641], [-4.683, -2.736, 9.673], [-0.02, 0.01, 9.672], [-6.177, 0.012, 9.678], [-4.662, 2.699, 9.686], [-3.084, 5.39, 9.749], [-4.639, -0.946, 10.251], [-1.497, 4.464, 10.244], [-3.103, 1.779, 10.255], [-6.228, 1.817, 10.268], [-6.295, -3.578, 10.292], [-4.662, 4.494, 10.307], [-1.578, -0.852, 10.364], [-2.002, 0.946, 12.412], [-4.349, 2.718, 12.486], [-6.8, -1.996, 12.522], [-3.5, -1.476, 12.547], [-7.506, 1.974, 12.559], [-5.499, 0.296, 12.613], [-2.818, 5.011, 12.616], [-4.809, -3.724, 12.671], [-2.43, 2.902, 14.365], [-1.659, -0.979, 14.416], [-3.82, 0.628, 14.54], [-5.154, -1.716, 14.577], [-1.09, 5.333, 14.55], [-5.902, 2.312, 14.59], [-4.538, 4.664, 14.571], [-0.254, 1.312, 14.6], [-1.49, 7.341, 16.49], [-0.737, 3.32, 16.482], [-3.361, -1.375, 16.476], [-4.122, 2.651, 16.489], [-4.744, -3.734, 16.508], [-5.534, 0.294, 16.496], [-2.044, 0.965, 16.478], [-2.811, 5.006, 16.487], [-1.068, 5.339, 18.451], [-0.298, 1.302, 18.44], [-4.556, 4.668, 18.442], [-3.781, 0.627, 18.449], [-5.913, 2.313, 18.426], [-5.148, -1.722, 18.424], [-1.65, -1.048, 18.458], [-2.421, 2.985, 18.465], [-0.672, 3.319, 20.403], [-1.447, 7.357, 20.394], [-4.18, 2.658, 20.394], [-3.399, -1.4, 20.394], [-5.532, 0.288, 20.397], [-4.754, -3.734, 20.39], [-2.81, 4.998, 20.406], [-2.028, 0.974, 20.406]]}, "structure_relaxed_in_r2scan": {"lattice_angstrom": [[-1.553, 8.069, 0.0], [-6.212, -5.38, 0.0], [1.594, 2.09, 36.568]], "species": ["Pd", "Pd", "Pd", "Zn", "Pd", "Zn", "Zn", "Zn", "Pd", "Pd", "Pd", "Pd", "Zn", "Zn", "Zn", "Zn", "N", "N", "N", "N", "N", "N", "N", "Al", "Al", "Al", "Al", "Al", "Al", "Al", "N", "N", "N", "N", "N", "N", "N", "Al", "Al", "Al", "Al", "Al", "Al", "Al", "N", "N", "N", "N", "N", "N", "N", "Al", "Al", "Al", "Al", "Al", "Al", "Al", "N", "N", "N", "N", "N", "N", "N", "Al", "Al", "Al", "Al", "Al", "Al", "Al", "N", "N", "N", "N", "N", "N", "N", "Al", "Al", "Al", "Al", "Al", "Al", "Al", "N", "N", "N", "N", "N", "N", "N", "Al", "Al", "Al", "Al", "Al", "Al", "Al", "N", "N", "N", "N", "N", "N", "N", "Al", "Al", "Al", "Al", "Al", "Al", "Al", "N", "N", "N", "N", "N", "N", "N", "Al", "Al", "Al", "Al", "Al", "Al", "Al", "N", "N", "N", "N", "N", "N", "N", "Al", "Al", "Al", "Al", "Al", "Al", "Al", "Pd", "Pd", "Pd", "Pd", "Pd", "Zn", "Zn", "Zn", "Zn", "Zn", "Pd", "Zn", "Pd", "Zn", "Pd", "Pd", "Pd", "Pd", "Pd", "Pd", "Zn", "Zn", "Zn", "Zn", "Pd", "Pd", "Pd", "Pd", "Zn", "Zn", "Zn", "Zn", "Pd", "Pd", "Pd", "Pd", "Zn", "Zn", "Zn", "Zn"], "cartesian_positions_angstrom": [[-5.363, -1.441, -14.282], [-1.845, -0.729, -14.215], [-2.68, 3.236, -14.21], [-1.333, 5.616, -14.21], [-6.164, 2.617, -14.172], [-4.746, 4.949, -14.222], [-0.482, 1.595, -14.14], [-4.073, 0.912, -14.135], [-4.817, -3.238, -12.289], [-2.288, 1.247, -12.292], [-3.042, 5.283, -12.311], [-5.935, 0.37, -12.294], [-4.513, 2.856, -12.159], [-1.587, 7.698, -12.152], [-0.96, 3.466, -12.14], [-3.483, -1.021, -12.122], [-3.114, -0.028, -10.288], [-1.534, 2.705, -10.283], [-1.566, 8.058, -10.206], [-4.662, -2.689, -10.184], [-4.652, 2.7, -10.197], [-6.217, 0.011, -10.167], [-3.115, 5.381, -10.161], [-3.105, 1.793, -9.696], [-6.214, -3.595, -9.68], [-6.21, 1.802, -9.658], [-4.659, 4.49, -9.652], [-1.559, -0.906, -9.657], [-1.566, 4.505, -9.647], [-4.685, -0.895, -9.646], [-3.098, 1.786, -7.78], [-6.218, -3.587, -7.761], [-6.212, 1.798, -7.744], [-1.559, -0.893, -7.745], [-4.662, 4.481, -7.736], [-4.655, -0.895, -7.743], [-1.554, 4.476, -7.74], [-4.654, 2.687, -7.181], [-6.213, -5.378, -7.175], [-1.553, 2.684, -7.174], [-3.11, 5.38, -7.174], [-4.663, -2.694, -7.175], [-6.213, 0.003, -7.174], [-3.104, 0.002, -7.167], [-4.662, -2.69, -5.266], [-6.213, -0.001, -5.266], [-3.107, 0.002, -5.264], [-4.654, 2.687, -5.269], [-0.0, 0.001, -5.266], [-1.555, 2.687, -5.267], [-3.106, 5.381, -5.265], [-6.213, -3.587, -4.686], [-1.554, 4.483, -4.688], [-4.66, -0.897, -4.687], [-6.211, 1.793, -4.69], [-1.552, -0.896, -4.687], [-3.106, 1.793, -4.683], [-4.659, 4.482, -4.69], [-6.212, -3.586, -2.781], [-1.553, 4.483, -2.781], [-4.659, -0.897, -2.781], [-6.212, 1.793, -2.781], [-1.553, -0.897, -2.781], [-3.106, 1.793, -2.781], [-4.659, 4.483, -2.781], [-4.659, -2.69, -2.193], [-6.212, 0.0, -2.193], [-3.106, 0.0, -2.193], [-4.659, 2.69, -2.193], [0.0, 0.0, -2.193], [-1.553, 2.69, -2.193], [-3.106, 5.38, -2.193], [-4.659, -2.69, -0.294], [-6.212, 0.0, -0.294], [-3.106, 0.0, -0.294], [-4.659, 2.69, -0.294], [0.0, 0.0, -0.294], [-1.553, 2.69, -0.294], [-3.106, 5.38, -0.294], [-6.212, -3.586, 0.294], [-1.553, 4.483, 0.294], [-4.659, -0.897, 0.294], [-6.212, 1.793, 0.294], [-1.553, -0.897, 0.294], [-3.106, 1.793, 0.294], [-4.659, 4.483, 0.294], [-6.212, -3.586, 2.193], [-1.553, 4.483, 2.193], [-4.659, -0.897, 2.193], [-6.212, 1.793, 2.193], [-1.553, -0.897, 2.193], [-3.106, 1.793, 2.193], [-4.659, 4.483, 2.193], [-4.659, -2.69, 2.781], [-6.212, 0.0, 2.781], [-3.106, 0.0, 2.781], [-4.659, 2.69, 2.781], [0.0, 0.0, 2.781], [-1.553, 2.69, 2.781], [-3.106, 5.38, 2.781], [-4.657, -2.696, 4.684], [-6.212, -0.004, 4.685], [-3.108, -0.008, 4.684], [-4.662, 2.689, 4.685], [-0.003, -0.007, 4.682], [-1.554, 2.689, 4.686], [-3.106, 5.375, 4.682], [-6.212, -3.593, 5.261], [-1.555, 4.485, 5.274], [-4.662, -0.905, 5.271], [-6.214, 1.789, 5.27], [-1.554, -0.905, 5.271], [-3.11, 1.786, 5.26], [-4.655, 4.482, 5.275], [-6.216, -3.598, 7.157], [-3.116, 1.779, 7.155], [-4.665, -0.917, 7.175], [-1.556, -0.912, 7.174], [-6.216, 1.789, 7.175], [-1.554, 4.487, 7.182], [-4.65, 4.482, 7.185], [-1.562, 2.679, 7.723], [-3.11, -0.015, 7.748], [-4.668, -2.714, 7.762], [-6.204, -0.003, 7.766], [-0.011, -0.006, 7.758], [-4.658, 2.683, 7.748], [-3.101, 5.379, 7.795], [-1.592, 2.68, 9.604], [-3.128, -0.023, 9.64], [-4.687, -2.748, 9.672], [-0.028, 0.004, 9.658], [-6.19, 0.001, 9.679], [-4.667, 2.684, 9.651], [-3.09, 5.38, 9.742], [-4.649, -0.958, 10.282], [-1.503, 4.437, 10.276], [-3.115, 1.768, 10.266], [-6.232, 1.81, 10.282], [-6.298, -3.59, 10.304], [-4.664, 4.468, 10.294], [-1.579, -0.861, 10.361], [-1.986, 0.98, 12.421], [-4.337, 2.74, 12.537], [-6.794, -1.973, 12.547], [-3.488, -1.476, 12.566], [-7.469, 2.017, 12.581], [-5.489, 0.309, 12.617], [-2.796, 5.006, 12.642], [-4.808, -3.697, 12.686], [-2.422, 2.929, 14.399], [-1.644, -0.962, 14.42], [-3.806, 0.653, 14.556], [-5.151, -1.697, 14.592], [-1.09, 5.356, 14.575], [-5.898, 2.34, 14.606], [-4.506, 4.701, 14.6], [-0.257, 1.338, 14.627], [-1.487, 7.362, 16.502], [-0.724, 3.352, 16.505], [-3.357, -1.346, 16.49], [-4.117, 2.665, 16.496], [-4.739, -3.712, 16.522], [-5.529, 0.313, 16.516], [-2.039, 0.988, 16.504], [-2.801, 5.027, 16.522], [-1.061, 5.371, 18.473], [-0.284, 1.32, 18.456], [-4.551, 4.684, 18.447], [-3.78, 0.653, 18.467], [-5.91, 2.332, 18.426], [-5.143, -1.698, 18.434], [-1.646, -1.031, 18.465], [-2.421, 3.003, 18.474], [-0.674, 3.34, 20.406], [-1.439, 7.382, 20.407], [-4.184, 2.682, 20.407], [-3.394, -1.381, 20.393], [-5.534, 0.303, 20.417], [-4.742, -3.706, 20.401], [-2.818, 5.009, 20.415], [-2.017, 0.999, 20.415]]}}, {"contact_face": "(101)", "contact_strains_percent": [5.4, -6.7], "area_angstrom2": 25.1, "formula": "Al27N27Pd10Zn13", "electron_barrier_eV": 2.63, "hole_barrier_eV": 2.98, "interface_energy_J_per_m2": 2.0, "rough_electron_barrier_at_the_opposite_face_eV": 2.78, "k_mesh": [6, 6, 1], "largest_force_eV_per_angstrom": 0.086, "relaxation_settled": true, "thickest_mixed_layer_angstrom": 0.0, "contact_atoms": 23, "contact_atoms_over_3.6_angstrom_from_the_semiconductors": 16, "structure_from_the_learned_potential": {"lattice_angstrom": [[0.0, 5.38, 0.0], [-4.659, -2.69, 0.0], [1.568, 2.773, 35.93]], "species": ["Zn", "Zn", "Pd", "Pd", "Zn", "Zn", "Zn", "N", "N", "N", "Al", "Al", "Al", "N", "N", "N", "Al", "Al", "Al", "N", "N", "N", "Al", "Al", "Al", "N", "N", "N", "Al", "Al", "Al", "N", "N", "N", "Al", "Al", "Al", "N", "N", "N", "Al", "Al", "Al", "N", "N", "N", "Al", "Al", "Al", "N", "N", "N", "Al", "Al", "Al", "N", "N", "N", "Al", "Al", "Al", "Pd", "Pd", "Zn", "Zn", "Pd", "Zn", "Pd", "Zn", "Zn", "Zn", "Pd", "Pd", "Zn", "Zn", "Pd", "Pd"], "cartesian_positions_angstrom": [[-0.406, 0.702, -14.454], [-2.64, -0.81, -14.428], [-2.725, 1.959, -14.158], [-0.343, 3.336, -14.146], [-3.208, 0.155, -12.231], [-4.563, 2.51, -12.216], [-1.56, 2.666, -12.117], [-3.109, 0.002, -10.28], [-4.656, 2.682, -10.269], [-1.554, 2.685, -10.202], [-1.557, -0.89, -9.671], [-4.651, -0.907, -9.67], [-3.11, 1.786, -9.646], [-1.555, -0.891, -7.78], [-4.652, -0.902, -7.779], [-3.111, 1.788, -7.766], [-1.551, 2.69, -7.179], [-0.002, -0.0, -7.166], [-3.106, -0.004, -7.164], [-3.106, -0.002, -5.275], [-0.001, -0.001, -5.276], [-1.553, 2.689, -5.282], [-0.001, 1.792, -4.678], [-1.553, 4.481, -4.677], [-3.106, 1.792, -4.679], [0.0, 1.793, -2.781], [-1.553, 4.483, -2.781], [-3.106, 1.793, -2.781], [-3.106, 0.0, -2.193], [0.0, 0.0, -2.193], [-1.553, 2.69, -2.193], [-3.106, 0.0, -0.294], [0.0, 0.0, -0.294], [-1.553, 2.69, -0.294], [0.0, 1.793, 0.294], [-1.553, 4.483, 0.294], [-3.106, 1.793, 0.294], [0.0, 1.793, 2.193], [-1.553, 4.483, 2.193], [-3.106, 1.793, 2.193], [-3.106, 0.0, 2.781], [0.0, 0.0, 2.781], [-1.553, 2.69, 2.781], [-3.106, 0.002, 4.685], [-0.001, 0.001, 4.692], [-1.552, 2.691, 4.686], [0.001, 1.797, 5.262], [-1.558, 4.483, 5.262], [-3.104, 1.794, 5.262], [-1.563, 4.48, 7.177], [-3.1, 1.797, 7.177], [-4.654, -0.89, 7.179], [-0.007, 5.378, 7.72], [-1.547, 2.69, 7.748], [-3.105, 0.011, 7.751], [-0.023, 5.368, 9.629], [-1.53, 2.676, 9.689], [-3.108, 0.032, 9.698], [-4.627, -0.939, 10.252], [-3.126, 1.854, 10.269], [-1.569, 4.472, 10.294], [-3.476, 3.4, 12.532], [-1.141, -0.6, 12.75], [-1.169, 2.092, 12.754], [-3.476, 0.694, 12.76], [-4.388, -0.372, 14.947], [-2.074, 3.678, 14.95], [-2.069, 0.998, 14.976], [-4.38, 2.339, 14.973], [-0.649, 1.225, 17.15], [-2.977, -0.125, 17.142], [-0.647, 3.911, 17.212], [-2.982, 2.578, 17.218], [-4.35, 2.254, 19.457], [-1.998, 3.566, 19.464], [-4.308, -0.496, 19.349], [-1.992, 0.849, 19.346]]}, "structure_relaxed_in_r2scan": {"lattice_angstrom": [[0.0, 5.38, 0.0], [-4.659, -2.69, 0.0], [1.639, 2.594, 35.919]], "species": ["Zn", "Zn", "Pd", "Pd", "Zn", "Zn", "Zn", "N", "N", "N", "Al", "Al", "Al", "N", "N", "N", "Al", "Al", "Al", "N", "N", "N", "Al", "Al", "Al", "N", "N", "N", "Al", "Al", "Al", "N", "N", "N", "Al", "Al", "Al", "N", "N", "N", "Al", "Al", "Al", "N", "N", "N", "Al", "Al", "Al", "N", "N", "N", "Al", "Al", "Al", "N", "N", "N", "Al", "Al", "Al", "Pd", "Pd", "Zn", "Zn", "Pd", "Zn", "Pd", "Zn", "Zn", "Zn", "Pd", "Pd", "Zn", "Zn", "Pd", "Pd"], "cartesian_positions_angstrom": [[-0.384, 0.655, -14.46], [-2.62, -0.849, -14.421], [-2.718, 1.932, -14.119], [-0.332, 3.302, -14.104], [-3.181, 0.15, -12.214], [-4.552, 2.44, -12.199], [-1.606, 2.735, -12.089], [-3.108, 0.003, -10.259], [-4.658, 2.683, -10.254], [-1.557, 2.689, -10.171], [-1.557, -0.886, -9.663], [-4.652, -0.906, -9.673], [-3.112, 1.788, -9.644], [-1.555, -0.89, -7.76], [-4.653, -0.902, -7.766], [-3.113, 1.787, -7.752], [-1.552, 2.689, -7.182], [-0.003, 0.001, -7.165], [-3.108, -0.004, -7.163], [-3.106, -0.002, -5.267], [-0.001, 0.001, -5.268], [-1.553, 2.689, -5.277], [-0.002, 1.794, -4.679], [-1.553, 4.48, -4.68], [-3.106, 1.793, -4.682], [0.0, 1.793, -2.781], [-1.553, 4.483, -2.781], [-3.106, 1.793, -2.781], [-3.106, 0.0, -2.193], [0.0, 0.0, -2.193], [-1.553, 2.69, -2.193], [-3.106, 0.0, -0.294], [0.0, 0.0, -0.294], [-1.553, 2.69, -0.294], [0.0, 1.793, 0.294], [-1.553, 4.483, 0.294], [-3.106, 1.793, 0.294], [0.0, 1.793, 2.193], [-1.553, 4.483, 2.193], [-3.106, 1.793, 2.193], [-3.106, 0.0, 2.781], [0.0, 0.0, 2.781], [-1.553, 2.69, 2.781], [-3.103, 0.006, 4.68], [0.004, 0.005, 4.688], [-1.549, 2.695, 4.681], [0.005, 1.803, 5.268], [-1.554, 4.487, 5.267], [-3.098, 1.798, 5.268], [-1.556, 4.489, 7.169], [-3.092, 1.804, 7.172], [-4.648, -0.88, 7.172], [0.0, 5.387, 7.73], [-1.54, 2.701, 7.768], [-3.096, 0.017, 7.77], [-0.013, 5.384, 9.612], [-1.522, 2.698, 9.688], [-3.095, 0.041, 9.694], [-4.617, -0.926, 10.261], [-3.118, 1.869, 10.268], [-1.547, 4.497, 10.327], [-3.558, 3.394, 12.578], [-1.206, -0.624, 12.806], [-1.235, 2.087, 12.727], [-3.522, 0.691, 12.73], [-4.475, -0.303, 14.921], [-2.158, 3.721, 14.992], [-2.15, 1.057, 14.954], [-4.457, 2.391, 15.016], [-0.715, 1.296, 17.11], [-3.047, -0.059, 17.105], [-0.705, 3.968, 17.246], [-3.038, 2.632, 17.246], [-4.262, 2.052, 19.498], [-1.902, 3.357, 19.499], [-4.207, -0.706, 19.324], [-1.894, 0.647, 19.313]]}}], "notes_on_the_results": {"notes": ["the search could add or remove atoms at the chemical potentials given, as if from a reservoir, and the interface energy includes what that gained; had the two crystals been their only source, with pure elements left over, the same cells would give 2.29 J/m², or less if those elements reacted in turn"]}, "run_times": ["structure search with the learned potential PET-MAD, 5 runs (77 to 213 atoms): 466 to 1,374 s each on 16 vCPUs (AMD EPYC, Intel Xeon).", "r²SCAN relaxation in our DFT code, 4 runs (77 to 213 atoms): 395 to 1,128 s each on 16 vCPUs (AMD EPYC, Intel Xeon).", "r²SCAN single point in our DFT code (189 atoms): 1,779 s on 16 vCPUs (Intel Xeon).", "r²SCAN single point in our DFT code, 3 runs (77 to 213 atoms): 89 to 475 s each on 16 vCPUs (Intel Xeon)."]}